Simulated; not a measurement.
{"series": "Capture at the (+2/+1) level of Au_Si in silicon, alone and with a neighbouring defect", "what_changes": "the neighbour", "about": "These values are gathered from the members' own records, and the series may have further members that aren't given here. A pair of members is compared in the methods that have both. The methods disagree on it if two put it in opposite orders, each by more than any stated margin, and it's otherwise too close to tell if one is within that margin. Signs are counted likewise. A percentage is null where the mean size is within the margin. Agreement between methods doesn't show that they're right.", "quantities": [{"quantity": "the level above the valence band, in eV", "methods_and_checks": ["DFT, in supercells of 120 to 224 sites, with the screened hybrid HSE06, r²SCAN with 1/ε∞ of exact exchange (DD-r²SCAN), the middle-range hybrid HISS and plain r²SCAN. Each has its own band edges and its own curves, along the line between the two charges' minima. A small v is a vacancy. HSE06's levels passed their lab check, missing 55 measured ones, mostly in Si, Ge and GaN, by 0.13 eV on average (10% of the gap), while HISS's and r²SCAN's failed it. HSE06's differences within a host missed by 0.14 eV, nearly their own mean size, its only three in oxides were about 0.4 eV too shallow, and no gate oxide or silicon nitride was checked."], "members": [{"member": "Au_Si–F_i", "note": "Its own record has further notes. In Au_Si–F_i(+2), Au has left its site. In Au_Si–F_i(+1), Au has left its site. It's outside the gap in r²SCAN.", "HSE06": 0.14, "DD-r²SCAN": 0.1, "HISS": 0.23, "r²SCAN": -0.05}, {"member": "Au_Si–V_i", "note": "Its own record has further notes. It's outside the gap in r²SCAN.", "HSE06": 0.09, "DD-r²SCAN": 0.06, "HISS": 0.18, "r²SCAN": -0.07}], "agreement": {"margin": 0.03, "all methods": {"on_each_member's_sign": {"agree": 0, "disagree": 2}, "on_each_pair's_order": {"agree": 0, "disagree": 0, "too_close_to_tell": 1}}, "DD-r²SCAN against HSE06": {"on_each_member's_sign": {"agree": 2, "disagree": 0}, "on_each_pair's_order": {"agree": 1, "disagree": 0}, "mean_difference": -0.035, "mean_absolute_difference_as_percent_of_the_mean_size": 30.4, "mean_absolute_difference_in_changes_between_members_as_percent_of_their_mean_size": 20.0}, "HISS against HSE06": {"on_each_member's_sign": {"agree": 2, "disagree": 0}, "on_each_pair's_order": {"agree": 1, "disagree": 0}, "mean_difference": 0.09, "mean_absolute_difference_as_percent_of_the_mean_size": 78.3, "mean_absolute_difference_in_changes_between_members_as_percent_of_their_mean_size": 0.0}, "r²SCAN against HSE06": {"on_each_member's_sign": {"agree": 0, "disagree": 2}, "on_each_pair's_order": {"agree": 0, "disagree": 0, "too_close_to_tell": 1}, "mean_difference": -0.175, "mean_absolute_difference_as_percent_of_the_mean_size": 152.2, "mean_absolute_difference_in_changes_between_members_as_percent_of_their_mean_size": 60.0}}}, {"quantity": "the mean of the two charges' relaxation energies, in eV", "methods_and_checks": ["DFT, in supercells of 120 to 224 sites, with the screened hybrid HSE06, r²SCAN with 1/ε∞ of exact exchange (DD-r²SCAN), the middle-range hybrid HISS and plain r²SCAN. Each has its own band edges and its own curves, along the line between the two charges' minima. A small v is a vacancy. These missed their lab check: 20 in HSE06, mostly in GaN, were too large by 0.17 eV on average (53% of their mean), as an offset and not a factor, though changes within a host were good to 28%."], "members": [{"member": "Au_Si–F_i", "note": "Its own record has further notes. In Au_Si–F_i(+2), Au has left its site. In Au_Si–F_i(+1), Au has left its site.", "HSE06": 0.1, "DD-r²SCAN": 0.1, "HISS": 0.12, "r²SCAN": 0.07}, {"member": "Au_Si–V_i", "note": "Its own record has further notes.", "HSE06": 0.09, "DD-r²SCAN": 0.08, "HISS": 0.11, "r²SCAN": 0.06}], "agreement": {"margin": 0.03, "all methods": {"on_each_member's_sign": {"agree": 2, "disagree": 0}, "on_each_pair's_order": {"agree": 0, "disagree": 0, "too_close_to_tell": 1}}, "DD-r²SCAN against HSE06": {"on_each_member's_sign": {"agree": 2, "disagree": 0}, "on_each_pair's_order": {"agree": 0, "disagree": 0, "too_close_to_tell": 1}, "mean_difference": -0.005, "mean_absolute_difference_as_percent_of_the_mean_size": 5.3, "mean_absolute_difference_in_changes_between_members_as_percent_of_their_mean_size": null}, "HISS against HSE06": {"on_each_member's_sign": {"agree": 2, "disagree": 0}, "on_each_pair's_order": {"agree": 0, "disagree": 0, "too_close_to_tell": 1}, "mean_difference": 0.02, "mean_absolute_difference_as_percent_of_the_mean_size": 21.1, "mean_absolute_difference_in_changes_between_members_as_percent_of_their_mean_size": null}, "r²SCAN against HSE06": {"on_each_member's_sign": {"agree": 2, "disagree": 0}, "on_each_pair's_order": {"agree": 0, "disagree": 0, "too_close_to_tell": 1}, "mean_difference": -0.03, "mean_absolute_difference_as_percent_of_the_mean_size": 31.6, "mean_absolute_difference_in_changes_between_members_as_percent_of_their_mean_size": null}}}, {"quantity": "the classical barrier to capturing a hole, in eV, where the level is in the gap and the curves give one under 2.5", "methods_and_checks": ["DFT, in supercells of 120 to 224 sites, with the screened hybrid HSE06, r²SCAN with 1/ε∞ of exact exchange (DD-r²SCAN), the middle-range hybrid HISS and plain r²SCAN. Each has its own band edges and its own curves, along the line between the two charges' minima. A small v is a vacancy. These missed their lab check: half of 16 in HSE06 were 0.12 to 2.3 eV where the measured activation energy is under 0.09, so a high one doesn't show that the real capture is slow."], "members": [{"member": "Au_Si–F_i", "note": "Its own record has further notes. In Au_Si–F_i(+2), Au has left its site. In Au_Si–F_i(+1), Au has left its site.", "HSE06": 0.0, "DD-r²SCAN": 0.0, "HISS": 0.02}, {"member": "Au_Si–V_i", "note": "Its own record has further notes.", "HSE06": 0.0, "DD-r²SCAN": 0.0, "HISS": 0.01}], "agreement": {"margin": 0.03, "all methods": {"on_each_member's_sign": {"agree": 0, "disagree": 0, "too_close_to_tell": 2}, "on_each_pair's_order": {"agree": 0, "disagree": 0, "too_close_to_tell": 1}}, "DD-r²SCAN against HSE06": {"on_each_member's_sign": {"agree": 0, "disagree": 0, "too_close_to_tell": 2}, "on_each_pair's_order": {"agree": 0, "disagree": 0, "too_close_to_tell": 1}, "mean_difference": 0.0, "mean_absolute_difference_as_percent_of_the_mean_size": null, "mean_absolute_difference_in_changes_between_members_as_percent_of_their_mean_size": null}, "HISS against HSE06": {"on_each_member's_sign": {"agree": 0, "disagree": 0, "too_close_to_tell": 2}, "on_each_pair's_order": {"agree": 0, "disagree": 0, "too_close_to_tell": 1}, "mean_difference": 0.015, "mean_absolute_difference_as_percent_of_the_mean_size": null, "mean_absolute_difference_in_changes_between_members_as_percent_of_their_mean_size": null}}}]}